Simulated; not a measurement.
{"series": "The structure and bands of amorphous In–Ga–Zn oxides with In:Ga = 2:1", "what_changes": "Zn's share of the cations, and the rate of cooling where the members' names differ in it", "about": "These values are gathered from the members' own records, and the series may have further members that aren't given here. A pair of members is compared in the methods that have both. The methods disagree on it if two put it in opposite orders, each by more than any stated margin, and it's otherwise too close to tell if one is within that margin. Signs are counted likewise. A percentage is null where the mean size is within the margin. Agreement between methods doesn't show that they're right.", "quantities": [{"quantity": "gap, in eV", "methods_and_checks": ["Plane-wave PAW calculations in the DFT code, on periodic amorphous cells of about 72 metal atoms, which a learned potential quenched and r²SCAN relaxed. The other methods are single points there, and the nuclei are at rest. DD-PBE0 has 1/ε∞ of exact exchange, and HISS is a double range-separated hybrid. DD-RSH-CAM has Thomas and Fermi's range here, counting the d shells, which isn't fitted to ε(q) as the published method's is. Each value is from six to eight cells, which the methods share, so they can agree on a difference that is only the cells' scatter. Cells that began to crystallise were dropped, and r²SCAN aged the rest by keeping the lower forms that passing defects set off. Real films are sputtered or grown, and not quenched. The gap is from the highest filled level to the lowest empty one. The former is a localised tail state, so it isn't a Tauc gap. Before any ageing, eight cells of InGaZnO₄ that were three times as large had mean gaps at Γ 11 ± 4% narrower in r²SCAN and 7 ± 2% in HSE06 than eight of this size (with standard errors). So the gap isn't converged in size, probably since a larger cell holds a deeper tail state. Against measured films, r²SCAN's densities of InGaZnO₄, In₂O₃ and Ga₂O₃ were 2.3% off and the peaks of six bond lengths 0.9% (root mean squares), within our bars of 5 and 2%. Ten measured gaps, of eight compositions from In:Ga:Zn 1:0:1 to Ga₂O₃, were compared with the nearest of ours. On average HSE06's were 21% too narrow, which misses our bar of 15%, r²SCAN's 56%, TASK's 25% and those of G₀W₀ on r²SCAN 6%, while HISS's were 8% too wide, DD-PBE0's 9% and DD-RSH-CAM's 34%. A measured gap is an extrapolated onset, which leaves out the tail states that set these. HSE06's changes with composition were off by 18% of the measured changes (0.14 eV), within our bar of 50%. With no bar set, for InGaZnO₄ and Ga₂O₃ the root of DD-PBE0's ε∞ was 3 to 5% under the refractive index at 620 to 980 nm, and that ε∞ with the ions' part was 1 and 10% over the static permittivity. The masses and edges weren't checked."], "members": [{"member": "In:Ga:Zn = 2:1:0, cooled at 10 K/ps", "note": "r²SCAN's standard error over 8 cells is 0.03. The two DD hybrids take 1/ε∞ = 0.259.", "r²SCAN": 1.44, "TASK": 2.41, "HSE06": 2.44, "HISS": 3.4, "DD-PBE0": 3.22, "DD-RSH-CAM": 3.93, "G₀W₀ on r²SCAN": 2.74}, {"member": "In:Ga:Zn = 2:1:1, cooled at 10 K/ps", "note": "r²SCAN's standard error over 8 cells is 0.04. The two DD hybrids take 1/ε∞ = 0.267.", "r²SCAN": 1.25, "TASK": 2.2, "HSE06": 2.33, "HISS": 3.26, "DD-PBE0": 3.19, "DD-RSH-CAM": 3.97, "G₀W₀ on r²SCAN": 2.69}, {"member": "In:Ga:Zn = 4:2:3, cooled at 10 K/ps", "note": "r²SCAN's standard error over 6 cells is 0.04. The two DD hybrids take 1/ε∞ = 0.267.", "r²SCAN": 1.12, "TASK": 2.06, "HSE06": 2.21, "HISS": 3.14, "DD-PBE0": 3.07, "DD-RSH-CAM": 3.87, "G₀W₀ on r²SCAN": 2.56}, {"member": "In:Ga:Zn = 2:1:2, cooled at 10 K/ps", "note": "r²SCAN's standard error over 7 cells is 0.03. The two DD hybrids take 1/ε∞ = 0.265.", "r²SCAN": 1.21, "TASK": 2.14, "HSE06": 2.32, "HISS": 3.23, "DD-PBE0": 3.16, "DD-RSH-CAM": 3.98, "G₀W₀ on r²SCAN": 2.67}, {"member": "In:Ga:Zn = 2:1:3, cooled at 10 K/ps", "note": "r²SCAN's standard error over 7 cells is 0.03. The two DD hybrids take 1/ε∞ = 0.26.", "r²SCAN": 1.09, "TASK": 1.98, "HSE06": 2.19, "HISS": 3.1, "DD-PBE0": 2.98, "DD-RSH-CAM": 3.8, "G₀W₀ on r²SCAN": 2.57}], "agreement": {"margin": 0.1, "all methods": {"on_each_member's_sign": {"agree": 5, "disagree": 0}, "on_each_pair's_order": {"agree": 2, "disagree": 0, "too_close_to_tell": 8}}, "TASK against r²SCAN": {"on_each_member's_sign": {"agree": 5, "disagree": 0}, "on_each_pair's_order": {"agree": 7, "disagree": 0, "too_close_to_tell": 3}, "mean_difference": 0.936, "mean_absolute_difference_as_percent_of_the_mean_size": 76.6, "mean_absolute_difference_in_changes_between_members_as_percent_of_their_mean_size": 21.7}, "HSE06 against r²SCAN": {"on_each_member's_sign": {"agree": 5, "disagree": 0}, "on_each_pair's_order": {"agree": 7, "disagree": 0, "too_close_to_tell": 3}, "mean_difference": 1.08, "mean_absolute_difference_as_percent_of_the_mean_size": 88.1, "mean_absolute_difference_in_changes_between_members_as_percent_of_their_mean_size": 28.9}, "HISS against r²SCAN": {"on_each_member's_sign": {"agree": 5, "disagree": 0}, "on_each_pair's_order": {"agree": 7, "disagree": 0, "too_close_to_tell": 3}, "mean_difference": 2.0, "mean_absolute_difference_as_percent_of_the_mean_size": 164.0, "mean_absolute_difference_in_changes_between_members_as_percent_of_their_mean_size": 15.7}, "DD-PBE0 against r²SCAN": {"on_each_member's_sign": {"agree": 5, "disagree": 0}, "on_each_pair's_order": {"agree": 5, "disagree": 0, "too_close_to_tell": 5}, "mean_difference": 1.9, "mean_absolute_difference_as_percent_of_the_mean_size": 155.6, "mean_absolute_difference_in_changes_between_members_as_percent_of_their_mean_size": 48.2}, "DD-RSH-CAM against r²SCAN": {"on_each_member's_sign": {"agree": 5, "disagree": 0}, "on_each_pair's_order": {"agree": 3, "disagree": 0, "too_close_to_tell": 7}, "mean_difference": 2.69, "mean_absolute_difference_as_percent_of_the_mean_size": 220.0, "mean_absolute_difference_in_changes_between_members_as_percent_of_their_mean_size": 72.3}, "G₀W₀ on r²SCAN against r²SCAN": {"on_each_member's_sign": {"agree": 5, "disagree": 0}, "on_each_pair's_order": {"agree": 4, "disagree": 0, "too_close_to_tell": 6}, "mean_difference": 1.42, "mean_absolute_difference_as_percent_of_the_mean_size": 116.5, "mean_absolute_difference_in_changes_between_members_as_percent_of_their_mean_size": 45.8}}}, {"quantity": "valence edge against a reference at the O atoms, in eV", "methods_and_checks": ["Plane-wave PAW calculations in the DFT code, on periodic amorphous cells of about 72 metal atoms, which a learned potential quenched and r²SCAN relaxed. The other methods are single points there, and the nuclei are at rest. DD-PBE0 has 1/ε∞ of exact exchange, and HISS is a double range-separated hybrid. DD-RSH-CAM has Thomas and Fermi's range here, counting the d shells, which isn't fitted to ε(q) as the published method's is. Each value is from six to eight cells, which the methods share, so they can agree on a difference that is only the cells' scatter. Cells that began to crystallise were dropped, and r²SCAN aged the rest by keeping the lower forms that passing defects set off. Real films are sputtered or grown, and not quenched. An edge's zero is the electrostatic potential within 0.5 Å of the O nuclei, less the free atom's, as a mean. It depends on the PAW datasets, so only changes between films in one method mean anything. Those aren't band offsets, since the zero moves with O's neighbours, as a core level does. Before any ageing, eight cells of InGaZnO₄ that were three times as large had mean gaps at Γ 11 ± 4% narrower in r²SCAN and 7 ± 2% in HSE06 than eight of this size (with standard errors). So the gap isn't converged in size, probably since a larger cell holds a deeper tail state."], "members": [{"member": "In:Ga:Zn = 2:1:0, cooled at 10 K/ps", "note": "r²SCAN's standard error over 8 cells is 0.02. The two DD hybrids take 1/ε∞ = 0.259.", "r²SCAN": -10.45, "TASK": -11.0, "HSE06": -11.18, "HISS": -12.22, "DD-PBE0": -11.66, "DD-RSH-CAM": -12.39}, {"member": "In:Ga:Zn = 2:1:1, cooled at 10 K/ps", "note": "r²SCAN's standard error over 8 cells is 0.04. The two DD hybrids take 1/ε∞ = 0.267.", "r²SCAN": -10.24, "TASK": -10.75, "HSE06": -11.04, "HISS": -12.08, "DD-PBE0": -11.58, "DD-RSH-CAM": -12.39}, {"member": "In:Ga:Zn = 4:2:3, cooled at 10 K/ps", "note": "r²SCAN's standard error over 6 cells is 0.04. The two DD hybrids take 1/ε∞ = 0.267.", "r²SCAN": -10.1, "TASK": -10.61, "HSE06": -10.92, "HISS": -11.96, "DD-PBE0": -11.45, "DD-RSH-CAM": -12.28}, {"member": "In:Ga:Zn = 2:1:2, cooled at 10 K/ps", "note": "r²SCAN's standard error over 7 cells is 0.03. The two DD hybrids take 1/ε∞ = 0.265.", "r²SCAN": -10.16, "TASK": -10.67, "HSE06": -11.0, "HISS": -12.02, "DD-PBE0": -11.52, "DD-RSH-CAM": -12.37}, {"member": "In:Ga:Zn = 2:1:3, cooled at 10 K/ps", "note": "r²SCAN's standard error over 7 cells is 0.03. The two DD hybrids take 1/ε∞ = 0.26.", "r²SCAN": -10.05, "TASK": -10.53, "HSE06": -10.89, "HISS": -11.9, "DD-PBE0": -11.37, "DD-RSH-CAM": -12.22}], "agreement": {"margin": 0.09, "all methods": {"on_each_member's_sign": {"agree": 5, "disagree": 0}, "on_each_pair's_order": {"agree": 5, "disagree": 0, "too_close_to_tell": 5}}, "TASK against r²SCAN": {"on_each_member's_sign": {"agree": 5, "disagree": 0}, "on_each_pair's_order": {"agree": 7, "disagree": 0, "too_close_to_tell": 3}, "mean_difference": -0.512, "mean_absolute_difference_as_percent_of_the_mean_size": 5.0, "mean_absolute_difference_in_changes_between_members_as_percent_of_their_mean_size": 14.9}, "HSE06 against r²SCAN": {"on_each_member's_sign": {"agree": 5, "disagree": 0}, "on_each_pair's_order": {"agree": 7, "disagree": 0, "too_close_to_tell": 3}, "mean_difference": -0.806, "mean_absolute_difference_as_percent_of_the_mean_size": 7.9, "mean_absolute_difference_in_changes_between_members_as_percent_of_their_mean_size": 27.7}, "HISS against r²SCAN": {"on_each_member's_sign": {"agree": 5, "disagree": 0}, "on_each_pair's_order": {"agree": 7, "disagree": 0, "too_close_to_tell": 3}, "mean_difference": -1.84, "mean_absolute_difference_as_percent_of_the_mean_size": 18.0, "mean_absolute_difference_in_changes_between_members_as_percent_of_their_mean_size": 21.3}, "DD-PBE0 against r²SCAN": {"on_each_member's_sign": {"agree": 5, "disagree": 0}, "on_each_pair's_order": {"agree": 6, "disagree": 0, "too_close_to_tell": 4}, "mean_difference": -1.32, "mean_absolute_difference_as_percent_of_the_mean_size": 12.9, "mean_absolute_difference_in_changes_between_members_as_percent_of_their_mean_size": 35.1}, "DD-RSH-CAM against r²SCAN": {"on_each_member's_sign": {"agree": 5, "disagree": 0}, "on_each_pair's_order": {"agree": 5, "disagree": 0, "too_close_to_tell": 5}, "mean_difference": -2.13, "mean_absolute_difference_as_percent_of_the_mean_size": 20.9, "mean_absolute_difference_in_changes_between_members_as_percent_of_their_mean_size": 60.6}}}, {"quantity": "conduction edge against a reference at the O atoms, in eV", "methods_and_checks": ["Plane-wave PAW calculations in the DFT code, on periodic amorphous cells of about 72 metal atoms, which a learned potential quenched and r²SCAN relaxed. The other methods are single points there, and the nuclei are at rest. DD-PBE0 has 1/ε∞ of exact exchange, and HISS is a double range-separated hybrid. DD-RSH-CAM has Thomas and Fermi's range here, counting the d shells, which isn't fitted to ε(q) as the published method's is. Each value is from six to eight cells, which the methods share, so they can agree on a difference that is only the cells' scatter. Cells that began to crystallise were dropped, and r²SCAN aged the rest by keeping the lower forms that passing defects set off. Real films are sputtered or grown, and not quenched. An edge's zero is the electrostatic potential within 0.5 Å of the O nuclei, less the free atom's, as a mean. It depends on the PAW datasets, so only changes between films in one method mean anything. Those aren't band offsets, since the zero moves with O's neighbours, as a core level does."], "members": [{"member": "In:Ga:Zn = 2:1:0, cooled at 10 K/ps", "note": "r²SCAN's standard error over 8 cells is 0.007. The two DD hybrids take 1/ε∞ = 0.259.", "r²SCAN": -9.01, "TASK": -8.59, "HSE06": -8.74, "HISS": -8.83, "DD-PBE0": -8.44, "DD-RSH-CAM": -8.46}, {"member": "In:Ga:Zn = 2:1:1, cooled at 10 K/ps", "note": "r²SCAN's standard error over 8 cells is 0.008. The two DD hybrids take 1/ε∞ = 0.267.", "r²SCAN": -8.98, "TASK": -8.55, "HSE06": -8.71, "HISS": -8.82, "DD-PBE0": -8.39, "DD-RSH-CAM": -8.42}, {"member": "In:Ga:Zn = 4:2:3, cooled at 10 K/ps", "note": "r²SCAN's standard error over 6 cells is 0.01. The two DD hybrids take 1/ε∞ = 0.267.", "r²SCAN": -8.98, "TASK": -8.55, "HSE06": -8.71, "HISS": -8.82, "DD-PBE0": -8.38, "DD-RSH-CAM": -8.42}, {"member": "In:Ga:Zn = 2:1:2, cooled at 10 K/ps", "note": "r²SCAN's standard error over 7 cells is 0.005. The two DD hybrids take 1/ε∞ = 0.265.", "r²SCAN": -8.96, "TASK": -8.53, "HSE06": -8.68, "HISS": -8.79, "DD-PBE0": -8.36, "DD-RSH-CAM": -8.39}, {"member": "In:Ga:Zn = 2:1:3, cooled at 10 K/ps", "note": "r²SCAN's standard error over 7 cells is 0.01. The two DD hybrids take 1/ε∞ = 0.26.", "r²SCAN": -8.96, "TASK": -8.55, "HSE06": -8.69, "HISS": -8.8, "DD-PBE0": -8.39, "DD-RSH-CAM": -8.42}], "agreement": {"margin": 0.03, "all methods": {"on_each_member's_sign": {"agree": 5, "disagree": 0}, "on_each_pair's_order": {"agree": 1, "disagree": 0, "too_close_to_tell": 9}}, "TASK against r²SCAN": {"on_each_member's_sign": {"agree": 5, "disagree": 0}, "on_each_pair's_order": {"agree": 2, "disagree": 0, "too_close_to_tell": 8}, "mean_difference": 0.424, "mean_absolute_difference_as_percent_of_the_mean_size": 4.7, "mean_absolute_difference_in_changes_between_members_as_percent_of_their_mean_size": null}, "HSE06 against r²SCAN": {"on_each_member's_sign": {"agree": 5, "disagree": 0}, "on_each_pair's_order": {"agree": 2, "disagree": 0, "too_close_to_tell": 8}, "mean_difference": 0.272, "mean_absolute_difference_as_percent_of_the_mean_size": 3.0, "mean_absolute_difference_in_changes_between_members_as_percent_of_their_mean_size": null}, "HISS against r²SCAN": {"on_each_member's_sign": {"agree": 5, "disagree": 0}, "on_each_pair's_order": {"agree": 1, "disagree": 0, "too_close_to_tell": 9}, "mean_difference": 0.166, "mean_absolute_difference_as_percent_of_the_mean_size": 1.8, "mean_absolute_difference_in_changes_between_members_as_percent_of_their_mean_size": null}, "DD-PBE0 against r²SCAN": {"on_each_member's_sign": {"agree": 5, "disagree": 0}, "on_each_pair's_order": {"agree": 2, "disagree": 0, "too_close_to_tell": 8}, "mean_difference": 0.586, "mean_absolute_difference_as_percent_of_the_mean_size": 6.5, "mean_absolute_difference_in_changes_between_members_as_percent_of_their_mean_size": null}, "DD-RSH-CAM against r²SCAN": {"on_each_member's_sign": {"agree": 5, "disagree": 0}, "on_each_pair's_order": {"agree": 2, "disagree": 0, "too_close_to_tell": 8}, "mean_difference": 0.556, "mean_absolute_difference_as_percent_of_the_mean_size": 6.2, "mean_absolute_difference_in_changes_between_members_as_percent_of_their_mean_size": null}}}, {"quantity": "electron's effective mass, in m₀", "methods_and_checks": ["Plane-wave PAW calculations in the DFT code, on periodic amorphous cells of about 72 metal atoms, which a learned potential quenched and r²SCAN relaxed. The other methods are single points there, and the nuclei are at rest. Each value is from six to eight cells, which the methods share, so they can agree on a difference that is only the cells' scatter. Cells that began to crystallise were dropped, and r²SCAN aged the rest by keeping the lower forms that passing defects set off. Real films are sputtered or grown, and not quenched. The mass is the mean of three at the conduction band's minimum, with no carriers."], "members": [{"member": "In:Ga:Zn = 2:1:0, cooled at 10 K/ps", "note": "r²SCAN's standard error over 8 cells is 0.001.", "r²SCAN": 0.214, "TASK": 0.264, "HSE06": 0.234}, {"member": "In:Ga:Zn = 2:1:1, cooled at 10 K/ps", "note": "r²SCAN's standard error over 8 cells is 0.001.", "r²SCAN": 0.222, "TASK": 0.277, "HSE06": 0.247}, {"member": "In:Ga:Zn = 4:2:3, cooled at 10 K/ps", "note": "r²SCAN's standard error over 6 cells is 0.002.", "r²SCAN": 0.22, "TASK": 0.277, "HSE06": 0.248}, {"member": "In:Ga:Zn = 2:1:2, cooled at 10 K/ps", "note": "r²SCAN's standard error over 7 cells is 0.002.", "r²SCAN": 0.219, "TASK": 0.275, "HSE06": 0.247}, {"member": "In:Ga:Zn = 2:1:3, cooled at 10 K/ps", "note": "r²SCAN's standard error over 7 cells is 0.002.", "r²SCAN": 0.213, "TASK": 0.269, "HSE06": 0.243}], "agreement": {"margin": 0.004, "all methods": {"on_each_member's_sign": {"agree": 5, "disagree": 0}, "on_each_pair's_order": {"agree": 4, "disagree": 0, "too_close_to_tell": 6}}, "TASK against r²SCAN": {"on_each_member's_sign": {"agree": 5, "disagree": 0}, "on_each_pair's_order": {"agree": 6, "disagree": 0, "too_close_to_tell": 4}, "mean_difference": 0.0548, "mean_absolute_difference_as_percent_of_the_mean_size": 25.2, "mean_absolute_difference_in_changes_between_members_as_percent_of_their_mean_size": 62.5}, "HSE06 against r²SCAN": {"on_each_member's_sign": {"agree": 5, "disagree": 0}, "on_each_pair's_order": {"agree": 4, "disagree": 0, "too_close_to_tell": 6}, "mean_difference": 0.0262, "mean_absolute_difference_as_percent_of_the_mean_size": 12.0, "mean_absolute_difference_in_changes_between_members_as_percent_of_their_mean_size": 95.8}}}, {"quantity": "optical permittivity ε∞", "methods_and_checks": ["Plane-wave PAW calculations in the DFT code, on periodic amorphous cells of about 72 metal atoms, which a learned potential quenched and r²SCAN relaxed. The other methods are single points there, and the nuclei are at rest. Each value is from six to eight cells, which the methods share, so they can agree on a difference that is only the cells' scatter. Cells that began to crystallise were dropped, and r²SCAN aged the rest by keeping the lower forms that passing defects set off. Real films are sputtered or grown, and not quenched. DD-PBE0's share of exact exchange is here 1.11 over r²SCAN's ε∞ of the cell."], "members": [{"member": "In:Ga:Zn = 2:1:0, cooled at 10 K/ps", "note": "r²SCAN's standard error over 8 cells is 0.02.", "r²SCAN": 4.22, "DD-PBE0": 3.86}, {"member": "In:Ga:Zn = 2:1:1, cooled at 10 K/ps", "note": "r²SCAN's standard error over 8 cells is 0.02.", "r²SCAN": 4.17, "DD-PBE0": 3.75}, {"member": "In:Ga:Zn = 4:2:3, cooled at 10 K/ps", "note": "r²SCAN's standard error over 6 cells is 0.02.", "r²SCAN": 4.18, "DD-PBE0": 3.75}, {"member": "In:Ga:Zn = 2:1:2, cooled at 10 K/ps", "note": "r²SCAN's standard error over 7 cells is 0.02.", "r²SCAN": 4.21, "DD-PBE0": 3.77}, {"member": "In:Ga:Zn = 2:1:3, cooled at 10 K/ps", "note": "r²SCAN's standard error over 7 cells is 0.03.", "r²SCAN": 4.3, "DD-PBE0": 3.84}], "agreement": {"margin": 0.05, "DD-PBE0 against r²SCAN": {"on_each_member's_sign": {"agree": 5, "disagree": 0}, "on_each_pair's_order": {"agree": 3, "disagree": 0, "too_close_to_tell": 7}, "mean_difference": -0.422, "mean_absolute_difference_as_percent_of_the_mean_size": 10.0, "mean_absolute_difference_in_changes_between_members_as_percent_of_their_mean_size": 73.3}}}, {"quantity": "ions' part of the static permittivity", "methods_and_checks": ["Plane-wave PAW calculations in the DFT code, on periodic amorphous cells of about 72 metal atoms, which a learned potential quenched and r²SCAN relaxed. The other methods are single points there, and the nuclei are at rest. Each value is from six to eight cells, which the methods share, so they can agree on a difference that is only the cells' scatter. Cells that began to crystallise were dropped, and r²SCAN aged the rest by keeping the lower forms that passing defects set off. Real films are sputtered or grown, and not quenched. The ions' part is harmonic and at fixed strain, and one soft mode can raise it greatly, so a film's is its cells' median."], "members": [{"member": "In:Ga:Zn = 2:1:0, cooled at 10 K/ps", "note": "r²SCAN's standard error over 8 cells is 0.3.", "r²SCAN": 11.0}, {"member": "In:Ga:Zn = 2:1:1, cooled at 10 K/ps", "note": "r²SCAN's standard error over 8 cells is 1.", "r²SCAN": 10.0}, {"member": "In:Ga:Zn = 4:2:3, cooled at 10 K/ps", "note": "r²SCAN's standard error over 6 cells is 0.3.", "r²SCAN": 9.4}, {"member": "In:Ga:Zn = 2:1:2, cooled at 10 K/ps", "note": "r²SCAN's standard error over 7 cells is 0.5.", "r²SCAN": 9.5}, {"member": "In:Ga:Zn = 2:1:3, cooled at 10 K/ps", "note": "r²SCAN's standard error over 7 cells is 0.4.", "r²SCAN": 10.5}]}, {"quantity": "density, in g/cm³", "methods_and_checks": ["Plane-wave PAW calculations in the DFT code, on periodic amorphous cells of about 72 metal atoms, which a learned potential quenched and r²SCAN relaxed. The other methods are single points there, and the nuclei are at rest. Each value is from six to eight cells, which the methods share, so they can agree on a difference that is only the cells' scatter. Cells that began to crystallise were dropped, and r²SCAN aged the rest by keeping the lower forms that passing defects set off. Real films are sputtered or grown, and not quenched."], "members": [{"member": "In:Ga:Zn = 2:1:0, cooled at 10 K/ps", "note": "r²SCAN's standard error over 8 cells is 0.03.", "r²SCAN": 6.44}, {"member": "In:Ga:Zn = 2:1:1, cooled at 10 K/ps", "note": "r²SCAN's standard error over 8 cells is 0.04.", "r²SCAN": 6.1}, {"member": "In:Ga:Zn = 4:2:3, cooled at 10 K/ps", "note": "r²SCAN's standard error over 6 cells is 0.04.", "r²SCAN": 6.04}, {"member": "In:Ga:Zn = 2:1:2, cooled at 10 K/ps", "note": "r²SCAN's standard error over 7 cells is 0.03.", "r²SCAN": 6.03}, {"member": "In:Ga:Zn = 2:1:3, cooled at 10 K/ps", "note": "r²SCAN's standard error over 7 cells is 0.04.", "r²SCAN": 6.06}]}, {"quantity": "mean In–O bond, in Å", "methods_and_checks": ["Plane-wave PAW calculations in the DFT code, on periodic amorphous cells of about 72 metal atoms, which a learned potential quenched and r²SCAN relaxed. The other methods are single points there, and the nuclei are at rest. Each value is from six to eight cells, which the methods share, so they can agree on a difference that is only the cells' scatter. Cells that began to crystallise were dropped, and r²SCAN aged the rest by keeping the lower forms that passing defects set off. Real films are sputtered or grown, and not quenched. A metal atom is bonded to each O within 2.65 Å for In, 2.4 for Ga and 2.5 for Zn."], "members": [{"member": "In:Ga:Zn = 2:1:0, cooled at 10 K/ps", "note": "r²SCAN's standard error over 8 cells is 0.002.", "r²SCAN": 2.19}, {"member": "In:Ga:Zn = 2:1:1, cooled at 10 K/ps", "note": "r²SCAN's standard error over 8 cells is 0.004.", "r²SCAN": 2.18}, {"member": "In:Ga:Zn = 4:2:3, cooled at 10 K/ps", "note": "r²SCAN's standard error over 6 cells is 0.004.", "r²SCAN": 2.174}, {"member": "In:Ga:Zn = 2:1:2, cooled at 10 K/ps", "note": "r²SCAN's standard error over 7 cells is 0.003.", "r²SCAN": 2.177}, {"member": "In:Ga:Zn = 2:1:3, cooled at 10 K/ps", "note": "r²SCAN's standard error over 7 cells is 0.004.", "r²SCAN": 2.187}]}, {"quantity": "mean Ga–O bond, in Å", "methods_and_checks": ["Plane-wave PAW calculations in the DFT code, on periodic amorphous cells of about 72 metal atoms, which a learned potential quenched and r²SCAN relaxed. The other methods are single points there, and the nuclei are at rest. Each value is from six to eight cells, which the methods share, so they can agree on a difference that is only the cells' scatter. Cells that began to crystallise were dropped, and r²SCAN aged the rest by keeping the lower forms that passing defects set off. Real films are sputtered or grown, and not quenched. A metal atom is bonded to each O within 2.65 Å for In, 2.4 for Ga and 2.5 for Zn."], "members": [{"member": "In:Ga:Zn = 2:1:0, cooled at 10 K/ps", "note": "r²SCAN's standard error over 8 cells is 0.005.", "r²SCAN": 1.918}, {"member": "In:Ga:Zn = 2:1:1, cooled at 10 K/ps", "note": "r²SCAN's standard error over 8 cells is 0.006.", "r²SCAN": 1.893}, {"member": "In:Ga:Zn = 4:2:3, cooled at 10 K/ps", "note": "r²SCAN's standard error over 6 cells is 0.004.", "r²SCAN": 1.888}, {"member": "In:Ga:Zn = 2:1:2, cooled at 10 K/ps", "note": "r²SCAN's standard error over 7 cells is 0.005.", "r²SCAN": 1.895}, {"member": "In:Ga:Zn = 2:1:3, cooled at 10 K/ps", "note": "r²SCAN's standard error over 7 cells is 0.005.", "r²SCAN": 1.885}]}, {"quantity": "mean number of bonds of In", "methods_and_checks": ["Plane-wave PAW calculations in the DFT code, on periodic amorphous cells of about 72 metal atoms, which a learned potential quenched and r²SCAN relaxed. The other methods are single points there, and the nuclei are at rest. Each value is from six to eight cells, which the methods share, so they can agree on a difference that is only the cells' scatter. Cells that began to crystallise were dropped, and r²SCAN aged the rest by keeping the lower forms that passing defects set off. Real films are sputtered or grown, and not quenched. A metal atom is bonded to each O within 2.65 Å for In, 2.4 for Ga and 2.5 for Zn."], "members": [{"member": "In:Ga:Zn = 2:1:0, cooled at 10 K/ps", "note": "r²SCAN's standard error over 8 cells is 0.03.", "r²SCAN": 5.67}, {"member": "In:Ga:Zn = 2:1:1, cooled at 10 K/ps", "note": "r²SCAN's standard error over 8 cells is 0.06.", "r²SCAN": 5.49}, {"member": "In:Ga:Zn = 4:2:3, cooled at 10 K/ps", "note": "r²SCAN's standard error over 6 cells is 0.04.", "r²SCAN": 5.42}, {"member": "In:Ga:Zn = 2:1:2, cooled at 10 K/ps", "note": "r²SCAN's standard error over 7 cells is 0.04.", "r²SCAN": 5.41}, {"member": "In:Ga:Zn = 2:1:3, cooled at 10 K/ps", "note": "r²SCAN's standard error over 7 cells is 0.06.", "r²SCAN": 5.52}]}, {"quantity": "mean number of bonds of Ga", "methods_and_checks": ["Plane-wave PAW calculations in the DFT code, on periodic amorphous cells of about 72 metal atoms, which a learned potential quenched and r²SCAN relaxed. The other methods are single points there, and the nuclei are at rest. Each value is from six to eight cells, which the methods share, so they can agree on a difference that is only the cells' scatter. Cells that began to crystallise were dropped, and r²SCAN aged the rest by keeping the lower forms that passing defects set off. Real films are sputtered or grown, and not quenched. A metal atom is bonded to each O within 2.65 Å for In, 2.4 for Ga and 2.5 for Zn."], "members": [{"member": "In:Ga:Zn = 2:1:0, cooled at 10 K/ps", "note": "r²SCAN's standard error over 8 cells is 0.05.", "r²SCAN": 4.59}, {"member": "In:Ga:Zn = 2:1:1, cooled at 10 K/ps", "note": "r²SCAN's standard error over 8 cells is 0.05.", "r²SCAN": 4.33}, {"member": "In:Ga:Zn = 4:2:3, cooled at 10 K/ps", "note": "r²SCAN's standard error over 6 cells is 0.05.", "r²SCAN": 4.31}, {"member": "In:Ga:Zn = 2:1:2, cooled at 10 K/ps", "note": "r²SCAN's standard error over 7 cells is 0.05.", "r²SCAN": 4.38}, {"member": "In:Ga:Zn = 2:1:3, cooled at 10 K/ps", "note": "r²SCAN's standard error over 7 cells is 0.05.", "r²SCAN": 4.26}]}, {"quantity": "mean number of bonds of O", "methods_and_checks": ["Plane-wave PAW calculations in the DFT code, on periodic amorphous cells of about 72 metal atoms, which a learned potential quenched and r²SCAN relaxed. The other methods are single points there, and the nuclei are at rest. Each value is from six to eight cells, which the methods share, so they can agree on a difference that is only the cells' scatter. Cells that began to crystallise were dropped, and r²SCAN aged the rest by keeping the lower forms that passing defects set off. Real films are sputtered or grown, and not quenched. A metal atom is bonded to each O within 2.65 Å for In, 2.4 for Ga and 2.5 for Zn."], "members": [{"member": "In:Ga:Zn = 2:1:0, cooled at 10 K/ps", "note": "r²SCAN's standard error over 8 cells is 0.02.", "r²SCAN": 3.54}, {"member": "In:Ga:Zn = 2:1:1, cooled at 10 K/ps", "note": "r²SCAN's standard error over 8 cells is 0.03.", "r²SCAN": 3.54}, {"member": "In:Ga:Zn = 4:2:3, cooled at 10 K/ps", "note": "r²SCAN's standard error over 6 cells is 0.02.", "r²SCAN": 3.57}, {"member": "In:Ga:Zn = 2:1:2, cooled at 10 K/ps", "note": "r²SCAN's standard error over 7 cells is 0.02.", "r²SCAN": 3.64}, {"member": "In:Ga:Zn = 2:1:3, cooled at 10 K/ps", "note": "r²SCAN's standard error over 7 cells is 0.02.", "r²SCAN": 3.71}]}, {"quantity": "mean Zn–O bond, in Å", "methods_and_checks": ["Plane-wave PAW calculations in the DFT code, on periodic amorphous cells of about 72 metal atoms, which a learned potential quenched and r²SCAN relaxed. The other methods are single points there, and the nuclei are at rest. Each value is from six to eight cells, which the methods share, so they can agree on a difference that is only the cells' scatter. Cells that began to crystallise were dropped, and r²SCAN aged the rest by keeping the lower forms that passing defects set off. Real films are sputtered or grown, and not quenched. A metal atom is bonded to each O within 2.65 Å for In, 2.4 for Ga and 2.5 for Zn."], "members": [{"member": "In:Ga:Zn = 2:1:1, cooled at 10 K/ps", "note": "r²SCAN's standard error over 8 cells is 0.005.", "r²SCAN": 2.011}, {"member": "In:Ga:Zn = 4:2:3, cooled at 10 K/ps", "note": "r²SCAN's standard error over 6 cells is 0.004.", "r²SCAN": 2.007}, {"member": "In:Ga:Zn = 2:1:2, cooled at 10 K/ps", "note": "r²SCAN's standard error over 7 cells is 0.004.", "r²SCAN": 2.011}, {"member": "In:Ga:Zn = 2:1:3, cooled at 10 K/ps", "note": "r²SCAN's standard error over 7 cells is 0.004.", "r²SCAN": 2.008}]}, {"quantity": "mean number of bonds of Zn", "methods_and_checks": ["Plane-wave PAW calculations in the DFT code, on periodic amorphous cells of about 72 metal atoms, which a learned potential quenched and r²SCAN relaxed. The other methods are single points there, and the nuclei are at rest. Each value is from six to eight cells, which the methods share, so they can agree on a difference that is only the cells' scatter. Cells that began to crystallise were dropped, and r²SCAN aged the rest by keeping the lower forms that passing defects set off. Real films are sputtered or grown, and not quenched. A metal atom is bonded to each O within 2.65 Å for In, 2.4 for Ga and 2.5 for Zn."], "members": [{"member": "In:Ga:Zn = 2:1:1, cooled at 10 K/ps", "note": "r²SCAN's standard error over 8 cells is 0.03.", "r²SCAN": 4.19}, {"member": "In:Ga:Zn = 4:2:3, cooled at 10 K/ps", "note": "r²SCAN's standard error over 6 cells is 0.03.", "r²SCAN": 4.18}, {"member": "In:Ga:Zn = 2:1:2, cooled at 10 K/ps", "note": "r²SCAN's standard error over 7 cells is 0.03.", "r²SCAN": 4.22}, {"member": "In:Ga:Zn = 2:1:3, cooled at 10 K/ps", "note": "r²SCAN's standard error over 7 cells is 0.04.", "r²SCAN": 4.17}]}]}